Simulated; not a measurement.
{"formula": "Rb4CuSb2Cl12", "space_group": "C2/m", "property": "relaxed structure and formation energy", "method": {"name": "r²SCAN+rVV10", "program": "dft"}, "notes": ["The values with spin–orbit coupling rest on a further run, with no atom moved. All the others leave it out.", "The hull is built from a list of measured and predicted phases of these elements, in the same method. Most of those were relaxed by a learned potential and then loosely by DFT, which in a few left the potential's cell as it was.", "In our tests the cohesive energies of 22 transition metals missed by 0.4 eV per atom on average, and a compound carries its elements' errors in proportion.", "The states at the Fermi level are averaged over about 0.1 eV.", "A label such as Rb1 counts that element's sites, in the structure's order.", "The formation energy is relative to bcc Rb, fcc Cu, rhombohedral Sb and Cl₂ molecules.", "Our list of phases has no other structure of this formula, so none was compared.", "r²SCAN binds monovalent Cu in halides too weakly against divalent Cu and the metal, by 0.3 to 0.5 eV for each Cu atom in our tests against measurement. So it makes the real CuCl, CuBr and CuI unstable, and halides with less Cu too stable."], "caution": "Some of these results are doubtful; see the notes after them.", "structure": {"cell": {"a": 12.661, "b": 7.134, "c": 12.669, "beta": 111.59}, "sites": [["Rb", "4i", 0.1256, 0, 0.3751], ["Rb", "4i", 0.3739, 0, 0.1232], ["Cu", "2a", 0, 0, 0], ["Sb", "4i", 0.2497, 0, 0.7439], ["Cl", "4i", 0.1172, 0, 0.8649], ["Cl", "4i", 0.377, 0, 0.6282], ["Cl", "8j", 0.1184, 0.2305, 0.1127], ["Cl", "8j", 0.1292, 0.2477, 0.6214]], "relaxed_in": "r²SCAN+rVV10", "before_relaxation": {"source": "a guess, made by putting other elements into another crystal's structure, and relaxing or resizing it with learned potentials", "space_group": "C2/m", "cell": {"a": 12.787, "b": 7.232, "c": 12.716, "beta": 111.17}, "sites": [["Rb", "4i", 0.1219, 0, 0.3731], ["Rb", "4i", 0.3729, 0, 0.1226], ["Cu", "2a", 0, 0, 0], ["Sb", "4i", 0.2503, 0, 0.7466], ["Cl", "4i", 0.1269, 0, 0.8803], ["Cl", "4i", 0.3684, 0, 0.6237], ["Cl", "8j", 0.1128, 0.2312, 0.1187], ["Cl", "8j", 0.1267, 0.244, 0.627]]}}, "values": {"formation_energy_eV_per_atom": -1.606, "energy_above_hull_meV_per_atom": 0, "cohesive_energy_eV_per_atom": 3.12, "band_gap_eV": 0.0, "states_at_fermi_level_per_eV_per_atom": 0.12, "unenhanced_sommerfeld_coefficient_mJ_per_K2_per_mol_of_atoms": 0.27, "density_g_per_cm3": 3.35, "volume_Å3_per_atom": 28.0, "magnetic_order": "none", "formation_energy_with_spin_orbit_eV_per_atom": -1.602, "band_gap_with_spin_orbit_eV": 0.0, "states_at_fermi_level_with_spin_orbit_per_eV_per_atom": 0.12, "dimensions_of_bonding": 3, "is_polar": false, "nearest_neighbours_Å": {"Cu–Cl": 2.33, "Sb–Cl": 2.47, "Rb–Cl": 3.44}, "neighbours": {"Rb1 and Rb2": "12 Cl at 3.44 to 3.72 Å [RbCl₁₂ cuboctahedron]", "Cu": "6 Cl (4 at 2.33 and 2 at 2.65 Å) [CuCl₆ octahedron, uneven bonds]", "Sb": "6 Cl at 2.47 to 2.75 Å [SbCl₆ octahedron, uneven bonds]", "Cl1": "1 Cu at 2.65 Å, 1 Sb at 2.66 Å (Cu–Cl–Sb 176°) and 4 Rb (1 at 3.44, 2 at 3.57 and 1 at 3.67 Å)", "Cl2 and Cl4": "1 Sb at 2.47 to 2.55 Å and 4 Rb at 3.54 to 3.72 Å", "Cl3": "1 Cu at 2.33 Å, 1 Sb at 2.75 Å (Cu–Cl–Sb 176°) and 4 Rb at 3.58 to 3.69 Å"}, "lowest_mixture_of_other_formulas": [{"formula": "Rb2SbCl5", "space_group": "P2_1/c", "share_of_atoms": 0.561, "formation_energy_eV_per_atom": -1.751, "structure_is_by_analogy": true}, {"formula": "RbCuCl3", "space_group": "I4/mcm", "share_of_atoms": 0.263, "formation_energy_eV_per_atom": -1.451, "structure_is_from": "the Materials Project"}, {"formula": "RbSb2Cl7", "space_group": "P-1", "share_of_atoms": 0.175, "formation_energy_eV_per_atom": -1.367, "structure_is_by_analogy": true}], "energy_above_that_mixture_meV_per_atom": -2}, "measured": ["Measured on Rb4CuSb2Cl12 (phase not stated): band gap 0.9 eV."], "notes_on_the_results": {"notes": ["DFT reaches this structure both by itself and after a learned potential has taken the relaxation's first steps. No distortion of lower symmetry was looked for, except any that an order of spins or orbitals brings, so the crystal may be unstable against one.", "Through its 6 Cl, Cu shares corners with 6 Sb. Through its 6 Cl, Sb shares corners with 3 Cu. That count leaves out Rb.", "No lower state came from starting with parallel spins. The first, coarse run had moments, which died in the relaxation.", "Its Fermi level lies about 0.4 eV below a gap of about 2.1 eV, with 1 hole between them for every 19 atoms.", "In our runs, under 1% of the halogen-rich crystals that began from a measured structure were metals without moments. So the real crystal may distort, split its valences or take moments, and have a gap, though HSE06 seldom opened one in such a metal's own structure."], "on_the_method": {"known_error": "On compounds with a large volume per atom in our tests, it missed measured formation enthalpies by 0.06 eV per atom and volumes by 1.7% on average. Its competing phases and elements may have used any of our builds. Put on one zero, their energies agreed within 0.13 meV per atom in nine of ten, but about one magnetic run in fifty ended in another state."}}, "run_times": {"relaxation_and_ground_state": ["The learned potential PET-MAD, first guess at the structure, which DFT may not use (19 atoms): 18 s on 4 vCPUs (AMD EPYC).", "r²SCAN+rVV10 single point, 6 runs (19 atoms): from 15 s (64 k-points, spin-polarised, light settings) to 43 s (192 k-points) on 16 vCPUs (Intel Xeon), summing to 2.2 min.", "r²SCAN+rVV10 relaxation, 4 runs (19 atoms): from 19 s (30 k-points, 5 steps) to 1.7 min (72 k-points, spin-polarised, 13 steps) on 16 vCPUs (Intel Xeon), summing to 4.1 min.", "r²SCAN+rVV10 single point with band energies (19 atoms, 98 k-points, bands at 149 k-points): 30 s on 16 vCPUs (Intel Xeon).", "r²SCAN+rVV10 single point with density of states (19 atoms, 32 k-points, 256-point k-mesh for the density of states): 25 s on 16 vCPUs (Intel Xeon).", "r²SCAN+rVV10+SOC single point with density of states (19 atoms, 32 k-points, 256-point k-mesh for the density of states): 68 s on 16 vCPUs (Intel Xeon).", "Together these used 2.2 vCPU-hours."]}}